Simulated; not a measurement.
{"formula": "BaGaAlTe4", "space_group": "P4/nbm", "property": "point defect", "of": {"defect": "La on Ba's site"}, "method": {"name": "r²SCAN+rVV10 supercell at one k-point, searched from several starting structures in PBEsol, corrected for its size, and set against HSE06's band edges", "program": "VASP 6.6.1, with our DFT code for the band edges and the permittivity, and pydefect 0.10.1 for the correction"}, "notes": ["Charges from +1 to −1 were calculated, in a supercell of 56 atoms whose images lie 13.4 Å apart. There, at one mean-value k-point, away from Γ, VASP relaxed ten defect structures with PBEsol, and then, with r²SCAN+rVV10, the best at each charge that the defect held. A relaxation stops, often at its first step in the second functional, once it is predicted to gain under 4 meV more in the first or 8 meV in the second, and that gain is counted. One that runs out of steps may have up to 50 meV left. The size correction (after Kumagai and Oba) uses a static permittivity of 9.3 to 11.8 by axis.", "Only the nearest neighbours are listed, so longer bonds may be left out.", "The remaining notes are on the crystal's structure and ground state.", "The gap in r²SCAN+rVV10 is typically 20 to 30% too narrow, by our tests.", "With spin–orbit coupling a gap in r²SCAN+rVV10 is usually too narrow, so it needn't be nearer the real one than the gap without."], "caution": "Some of these results are doubtful; see the notes after them.", "structure": {"origin_choice": 2, "cell": {"a": 8.511, "c": 6.724}, "sites": [["Ba", "2a", 0.25, 0.25, 0], ["Ga", "2c", 0.75, 0.25, 0], ["Al", "2d", 0.75, 0.25, 0.5], ["Te", "8m", 0.0812, 0.9188, 0.2525]], "relaxed_in": "r²SCAN+rVV10", "starting_structure": "a calculated one, made by putting other elements into a structure from the Materials Project or the Crystallography Open Database and relaxing it with the learned potential PET-OMat"}, "values": {"host_band_gap_eV": 1.67, "stable_charges": [1, 0], "transition_levels": [{"charges": "+1/0", "above_valence_band_eV": 1.63, "below_conduction_band_eV": 0.04, "kind": "shallow donor"}], "formation_energy_with_fermi_level_at_valence_band_top_eV": {"+1": -0.72, "0": 0.91}, "formation_energy_with_fermi_level_in_mid_gap_eV": 0.11, "growth_for_these_energies": {"favours_the_defect": "most", "chemical_potentials_from_elements_at_0_K_eV": {"La": -4.42, "Ba": -4.36}, "in_equilibrium_with": ["solid BaAl₂Te₄ from the Materials Project", "solid GaTe from the Materials Project", "solid LaTe₂ from the Materials Project"]}}, "ground_state": {"method": "r²SCAN+rVV10", "program": "our DFT code", "energy_above_hull_meV_per_atom": 0, "magnetic_order": "none"}, "notes_on_the_results": {"notes": ["Aligned by the mean electrostatic potential, HSE06's valence-band top lies 0.20 eV below r²SCAN+rVV10's, and its conduction-band bottom 0.17 eV above r²SCAN+rVV10's, whose gap is 1.29 eV with the supercell's settings. These values leave out spin–orbit coupling, which narrows the ground state's gap by 0.25 eV. Unless it is said below, a deep level stays put while those edges move, so its depth changes by that edge's shift.", "The level (+1/0) is shallow: no deeper state of its electron was found by a search that began in PBEsol, and a hydrogen-like model with a calculated band mass of 0.28 free-electron masses binds it by roughly 0.037 eV.", "At a charge of +1, it has 8 Te at 3.46 Å and 4 Ga at 4.21 Å, where Ba had 8 Te at 3.59 Å and 4 Ga at 4.26 Å.", "Where La has a partly filled d or f shell, its levels are less sure, since r²SCAN misplaces such a shell. At a charge of −1 the extra electrons spread widely from each of the search's usual starting structures that settled in PBEsol, whose conduction band lies too low. So four distorted starting structures were relaxed again at a k-point where that band lies 0.26 eV higher. None gave a settled structure with those electrons localised in the gap. A DX centre isn't ruled out.", "With the Fermi level less than 0.72 eV above the valence-band top its energy is below zero, so it would form until it had pushed the Fermi level back."], "on_the_method": {"known_error": "Twenty donors' levels were 0.15 eV from measured ones on average, but the seven deeper than 0.1 eV were 0.4 off and the worst 1.4; formation energies were 0.5 eV off for Schottky and Frenkel pairs, nearly all in halides, and a like calculation of neutral oxygen vacancies was 0.8 eV off."}}, "run_times": {"this_property": ["Our DFT code, r²SCAN single point, 2 runs (14 atoms): 13 s (24 k-points) and 21 s (72 k-points) on 4 vCPUs (AMD EPYC).", "Our DFT code, r²SCAN single point with band energies (14 atoms, 24 k-points, bands at 34 k-points): 16 s on 16 vCPUs (AMD EPYC).", "Our DFT code, r²SCAN single point with band energies, 2 runs (14 atoms, 24 k-points): 19 s (bands at 11 k-points) and 19 s (bands at 8 k-points) on 4 vCPUs (AMD EPYC).", "Our DFT code, HSE06 single point with band energies (14 atoms, 36 k-points, bands at 1 k-point): 3.0 min on 16 vCPUs (AMD EPYC).", "Our DFT code, r²SCAN single point with band energies (14 atoms, 54 k-points, bands at 4 k-points): 16 s on 4 vCPUs (AMD EPYC).", "Our DFT code, r²SCAN DFPT Γ-point phonons, permittivity and Born charges with their ground state (14 atoms, 54 k-points, further k-points of its own for the field's response): 78 s on 16 vCPUs (AMD EPYC).", "pydefect, finite-size charge corrections, 10 runs: 2 s each on 4 vCPUs, summing to 20 s.", "Its runs, timed or not, include those on the perfect crystal, and any on an element, but not those behind its hull of competing phases."]}}